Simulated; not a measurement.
{"formula": "Cr2Co21B6", "space_group": "Fm-3m", "property": "magnetocrystalline anisotropy and orbital moments", "method": {"name": "r²SCAN with spin–orbit coupling, by second variation with a local stand-in for r²SCAN's exchange–correlation kernel in the spins' response", "program": "dft", "known_error": "We haven't tested its orbital moments against measurements."}, "notes": ["Orbital moments are means over a site's atoms, within atomic spheres, in second variation, and positive where parallel to the atom's spin.", "The finest k-mesh has 125 points, with 156 empty bands and a smearing of 0.1 eV.", "The remaining notes are on the crystal's structure and ground state.", "r²SCAN puts the magnetic metals Cr, Fe and Co too low in energy beside many of their compounds, so one that has been made can seem unstable, most of all where that element is among its competing phases.", "r²SCAN can give a metal moments that are too large, or that the real one lacks, and can choose the wrong order."], "values": {"anisotropy_constant_MJ_per_m3": null, "spin_magnetisation_T": 0.99, "orbital_moments_μB": {"spins along a": {"Cr": 0.002, "Co1": 0.082, "Co2": 0.046, "Co3": 0.065}}}, "structure": {"cell": {"a": 10.391}, "sites": [["Cr", "8c", 0.25, 0.25, 0.25], ["Co", "4a", 0, 0, 0], ["Co", "32f", 0.3811, 0.3811, 0.3811], ["Co", "48h", 0, 0.1705, 0.1705], ["B", "24e", 0.2758, 0, 0]], "relaxed_in": "r²SCAN", "starting_structure": "a calculated one from the Materials Project"}, "ground_state": {"method": "r²SCAN", "program": "dft", "energy_above_hull_meV_per_atom": 60, "magnetic_order": "ferrimagnetic"}, "notes_on_the_results": {"notes": ["In the calculated order, spins are parallel out to 2.34 Å, and opposed in all of the Co2–Cr pairs at 2.36 Å and in none of the Co2–Co2 pairs at 2.47 Å. An element's sites are numbered as they come in the structure. The real crystal's pattern can be another.", "Spin–orbit coupling is added to the collinear state by second variation. In r²SCAN the spin moments within atomic spheres are Cr −2.51, Co1 2.05, Co2 1.10, Co3 1.67, B −0.08 μB.", "The crystal and its order are cubic, so to second order in the coupling no direction is favoured. The fourth-order constant that is left isn't calculated. In a metal it is usually some hundredths of a MJ/m³, but can be much more where an atom has a large orbital moment."]}, "run_times": {"this_property": ["r²SCAN single point with force-theorem magnetic anisotropy (29 atoms, 5×5×5 k-mesh, spin-polarised): 74 s on 16 vCPUs (AMD EPYC)."]}}